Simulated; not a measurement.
{"formula": "Sr2TiO3F2", "space_group": "P4/nmm", "property": "point defect", "of": {"defect": "F on O's site", "site": ["O", "4f", 0.75, 0.25, 0.2948]}, "method": {"name": "HSE06 supercell at one k-point, with the atoms held where r²SCAN left them after a search in PBEsol, and corrected for its size", "program": "VASP 6.6.1, with our DFT code for the band gap and the permittivities, and pydefect 0.10.1 for the correction"}, "notes": ["Only the nearest neighbours are listed, so longer bonds may be left out.", "In such a compound of Ti, HSE06's gap may be too wide as well as too narrow, and the levels' depths err with it.", "The remaining notes are on the crystal's structure and ground state.", "The gap in r²SCAN is typically 20 to 30% too narrow, by our tests."], "caution": "Some of these results are doubtful; see the notes after them.", "structure": {"origin_choice": 2, "cell": {"a": 3.778, "c": 15.694}, "sites": [["Sr", "2c", 0.25, 0.25, 0.0967], ["Sr", "2c", 0.25, 0.25, 0.3966], ["Ti", "2c", 0.25, 0.25, 0.7372], ["O", "2c", 0.25, 0.25, 0.8484], ["O", "4f", 0.75, 0.25, 0.2948], ["F", "2a", 0.75, 0.25, 0], ["F", "2c", 0.25, 0.25, 0.5566]], "relaxed_in": "r²SCAN", "starting_structure": "a calculated one from the Materials Cloud three-dimensional crystals database, as copied in the data set Massive Atomic Diversity"}, "values": {"host_band_gap_eV": 3.96, "stable_charges": [1, 0], "further_charges_may_be_stable": true, "transition_levels": [{"charges": "+1/0", "above_valence_band_eV": null, "below_conduction_band_eV": null}]}, "ground_state": {"method": "r²SCAN", "program": "our DFT code", "energy_above_hull_meV_per_atom": 75, "magnetic_order": "none"}, "notes_on_the_results": {"notes": ["Charges from +1 to −1 were calculated, in a supercell of 128 atoms whose images lie 10.7 Å apart. There, at one mean-value k-point, away from Γ, VASP relaxed ten defect structures with PBEsol, and then, with r²SCAN, the best at each charge that the defect held. A relaxation stops, often at its first step in the second functional, once it is predicted to gain under 4 meV more in the first or 8 meV in the second, and that gain is counted. One that runs out of steps may have up to 50 meV left. The size correction (after Kumagai and Oba) uses a static permittivity of 10 to 22 by axis. Of two sites it is on the one that is lowest at a charge of +1, by 0.32 eV in PBEsol. Its other charges were started only there, and on another site its levels may differ.", "VASP then ran HSE06 on three of the defect's structures and on the perfect cell, with the atoms held. Those are the states that were stable in r²SCAN or might become so, and the hybrid hasn't tested any other charge. The valence-band top is the perfect cell's highest level, moved by r²SCAN's step from its k-point to the true top, and the gap of 4.0 eV is HSE06's by our DFT code.", "As the Fermi level rises through the gap, the defect's charge goes from +1 to 0. (+1/0) isn't settled: at a charge of 0, the study in r²SCAN, with self-interaction taken out, traps its electron, and the hybrid binds it less than that study does, and by under 0.6 eV if at all, on a structure from that study. It isn't known whether the defect can turn negative.", "Counting from the valence-band top, the study from r²SCAN's energies, in the same gap, has (+1/0) at 3.26 eV. That study's energy at a charge of 0 isn't plain r²SCAN's, whose self-interaction tends to spread a carrier. The trapped electron's energy is taken from its orbital, as calculated in the same structure without that carrier.", "At a charge of +1, it has 2 Ti at 2.10 Å and 2 Sr at 2.52 Å, where O had 2 Ti at 1.95 Å and 2 Sr at 2.47 Å.", "With self-interaction taken out, the study in r²SCAN traps an electron 0.70 eV from the conduction-band bottom, at a charge of 0. Methods can differ by half an eV or more on such a carrier, even on one structure.", "At a charge of −1 the extra electrons spread widely from each of the search's usual starting structures that settled in PBEsol, whose conduction band lies too low. So three distorted starting structures were relaxed again at a k-point where that band lies 0.53 eV higher. None gave a settled structure with those electrons localised in the gap. A DX centre isn't ruled out.", "These further numbers aren't settled. A state at a charge of 0 isn't counted, since a carrier is bound less than in r²SCAN with its self-interaction taken out. If it is counted, then by HSE06's own states, at +1 and 0, (+1/0) lies 0.28 eV below the conduction-band bottom.", "No starting structure put a second electron into the first one's distortion, so a state with two may lie lower than any here, which would deepen its level or add one."], "on_the_method": {"known_error": "This sort of defect wasn't checked systematically, but donors' levels deeper than 0.1 eV were 0.3 eV from measured ones on average, and anion vacancies' 0.5 eV."}}, "run_times": {"this_property": ["Our DFT code, r²SCAN single point (16 atoms, 36 k-points): 7 s on 4 vCPUs (AMD EPYC).", "Our DFT code, HSE06 single point with band energies (16 atoms, 36 k-points, bands at 2 k-points): 45 s on 16 vCPUs (AMD EPYC).", "Our DFT code, r²SCAN single point with band energies (16 atoms, 98 k-points, bands at 4 k-points): 12 s on 4 vCPUs (AMD EPYC).", "Our DFT code, r²SCAN DFPT Γ-point phonons, permittivity and Born charges with their ground state (16 atoms, 36 k-points, further k-points of its own for the field's response): 26 s on 16 vCPUs (AMD EPYC).", "pydefect, finite-size charge corrections, 14 runs: 2 to 4 s each on 4 vCPUs, summing to 38 s.", "Its runs, timed or not, include those on the perfect crystal, and the semilocal search for the defect's structures."]}}